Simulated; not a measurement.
{"formula": "Sr3SnRuO7", "space_group": "I4mm", "property": "Bader charges", "method": {"name": "r²SCAN, with Bader's analysis of the density", "program": "our DFT code", "known_error": "In our tests on over 100 crystals, our DFT code's and VASP's mean charges of an element differed by 0.01 e in the median, and by about 0.3 e at most, in perchlorates, where our DFT code's match a calculation with all the electrons."}, "notes": ["Sites are numbered by element in the order of the structure's list, and are given only where an element's atoms differ by 0.05 e or more.", "A Bader charge is not an oxidation state: in a salt it's usually smaller, and in an alloy it also counts how the atoms share the space.", "Our own script averages the atoms' charges, and gives any maximum of the density on a bond between two like atoms of a non-metal or metalloid to those atoms.", "Electrons between the atoms, as in an electride, count as an atom's unless the density has a maximum there.", "The values leave out spin–orbit coupling.", "The remaining notes are on the crystal's structure and ground state.", "Without a U, r²SCAN can turn an insulating oxide or halide with moments into a metal.", "The magnetic orders were compared without spin–orbit coupling, which is strong on Ru, and can change which is lowest.", "r²SCAN can give a metal moments that are too large, or that the real one lacks, and can choose the wrong order."], "caution": "The crystal's structure or ground state is in some doubt; see the notes after the results.", "structure": {"cell": {"a": 3.982, "c": 20.671}, "sites": [["Sr", "2a", 0, 0, 0], ["Sr", "2a", 0, 0, 0.1806], ["Sr", "2a", 0, 0, 0.3709], ["Sn", "2a", 0, 0, 0.7823], ["Ru", "2a", 0, 0, 0.5844], ["O", "2a", 0, 0, 0.4879], ["O", "2a", 0, 0, 0.6823], ["O", "2a", 0, 0, 0.8823], ["O", "4b", 0, 0.5, 0.086], ["O", "4b", 0, 0.5, 0.2804]], "relaxed_in": "r²SCAN", "starting_structure": "a calculated one, made by putting other elements into a structure from the Materials Project or the Crystallography Open Database and relaxing it with the learned potential PET-OMat"}, "values": {"mean_charges_e": {"Sr": 1.62, "Sn": 2.62, "Ru": 1.83, "O": -1.33}, "charges_of_unlike_sites_e": {"O1": -1.3, "O2": -1.33, "O3": -1.46, "O4": -1.18, "O5": -1.42}, "mean_basin_volumes_Å3": {"Sr": 16.6, "Sn": 8.9, "Ru": 10.4, "O": 13.6}}, "ground_state": {"method": "r²SCAN", "program": "our DFT code", "energy_above_hull_meV_per_atom": 32, "magnetic_order": "ferromagnetic", "kind_of_order_is_decided_in_this_method": false}, "notes_on_the_results": {"notes": ["The remaining notes are on the crystal's structure and ground state.", "The magnetic order is undecided, since the lowest states are too close to rank with confidence."]}, "run_times": {"this_property": ["Our DFT code, r²SCAN single point with Bader charges (12 atoms, 1,600 k-points, spin-polarised): 67 s on 16 vCPUs (AMD EPYC)."]}}